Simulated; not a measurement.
{"formula": "YCu6O8", "space_group": "Fm-3m", "property": "dilute substitutional solute", "of": {"solute": "Co"}, "method": {"name": "r²SCAN supercell, relaxed in a fixed cell and corrected for its strain", "program": "dft", "known_error": "In pure non-magnetic metals, plain r²SCAN missed 22 measured heats of solution by 0.13 eV on average and up to 0.5, 32 changes of volume by 0.6 Å³ and up to 3.8, with transition metals' the worst, and 18 bindings with a vacancy by 0.07 eV and up to 0.2, and all three heats at saturation were 0.3 to 0.7 eV too high; no compound was checked; no magnet was checked in this functional."}, "notes": ["One atom of Co took the place of one of Cu or Y or O in a ferrimagnetic supercell of 90 atoms that repeats every 11.3 Å, and the atoms were relaxed in the fixed cell. Each of five unlike sites was calculated.", "The remaining notes are on the crystal's structure and ground state.", "Without a U, r²SCAN can turn an insulating oxide or halide with moments into a metal.", "r²SCAN can give a metal moments that are too large, or that the real one lacks, and can choose the wrong order."], "caution": "Some of these results are doubtful; see the notes after them.", "structure": {"cell": {"a": 9.224}, "sites": [["Y", "4a", 0, 0, 0], ["Cu", "24d", 0, 0.25, 0.25], ["O", "32f", 0.1444, 0.1444, 0.1444]], "relaxed_in": "r²SCAN", "starting_structure": "a calculated one, made by putting other elements into a structure from the Materials Project or the Crystallography Open Database and relaxing it with the learned potential PET-OMat"}, "values": {"replaces": "Cu", "heat_of_solution_from_its_element_eV": -1.22, "chemical_potential_of_the_replaced_atom_for_that_heat_from_its_element_eV": -0.44, "heat_of_solution_at_saturation_eV": 0.58, "change_of_volume_Å3_per_solute_atom": 0.1, "solute_moment_μB": -1.6}, "ground_state": {"method": "r²SCAN", "program": "dft", "energy_above_hull_meV_per_atom": 57, "magnetic_order": "ferrimagnetic"}, "notes_on_the_results": {"notes": ["Its heat of solution on Cu is −1.22 eV, counted from ferromagnetic fcc Co (space group Fm-3m, lower in r²SCAN than its usual form), so dissolving it gives off heat. By these energies the host lies above a mixture of other phases, and so can't grow in equilibrium. The conditions that those would set stand in for its growth, and of them the one that favours the solute most is taken, with a chemical potential, counted from the element at 0 K, of −0.44 eV for Cu, in equilibrium with O₂ gas at 1000 K and 1 bar and solid CuO from the Materials Project. The heat would be −1.19 eV on Cu, −0.67 eV on Y, 1.48 eV on O and 1.52 eV on O, in the growth that favours each. So those differences needn't be site preferences. The Co prefers the site of Cu to that of Y by 0.55 eV where the host is grown poorest in Cu or Y, and the site of Cu to that of Y by 0.68 eV where it is poorest in O. At saturation the heat on Cu is 0.58 eV, with chemical potentials, counted from the elements at 0 K, of −1.80 eV for Co and −0.44 eV for Cu, in equilibrium with solid CuO from the Materials Project and solid CuCoO₂ from the Materials Project. The higher the heat at saturation, the less dissolves. The host lies 57 meV per atom above its competing phases of other formulas, and is taken as level with them for the chemical potentials, which is a convention: setting them by the host and some of those phases could move a heat by many times that much. r²SCAN puts the magnetic metal Co too low in energy beside many of its compounds, so a heat that is counted from it may be some tenths of an eV too high, above all where the solute loses its moment.", "With the Co on Cu, relaxing moves the nearest atoms: 4 O by 0.09 Å inwards. The Co stays on the site, and as nearest neighbours has 4 O at 1.83 to 1.86 Å. By the cell's stress and the host's bulk modulus, each atom of Co would hardly change the crystal's volume, by 0.1 Å³. The Co has a moment of 1.64 μB, against the host's. It changes the crystal's net moment by −3.43 μB.", "On Cu the Co would change the volume by +0.4 Å³, has a moment of 1.69 μB along the host's, and has 4 O at 1.84 Å. On Y it would change the volume by −14.6 Å³, has a moment of 2.60 μB against the host's, and has 8 O at 2.17 to 2.21 Å. On O it would change the volume by +17.0 Å³, ends 1.03 Å off the site, has a moment of 2.22 μB against the host's, and has 3 O at 1.94 Å and 3 Cu at 2.31 Å. On O it would change the volume by +16.9 Å³, ends 1.05 Å off the site, has a moment of 2.21 μB along the host's, and has 3 O at 1.94 Å and 2 Cu at 2.31 Å.", "No site between the atoms was calculated. Each cell was relaxed again after the Co had been pushed 0.3 Å off its place, so that no symmetry could hold it. That gained no more than 0.02 eV. A lower form may still have been missed. Zero-point motion and the entropy of vibrations are left out.", "Only the neutral solute was calculated. The host's bands only touch or overlap slightly, so the real crystal may have a gap, and a charged solute may then cost less.", "The remaining notes are on the crystal's structure and ground state.", "In its magnetic order, a distortion strains the crystal by up to 0.5% and shifts atoms by up to 0.02 Å, which is averaged out in the structure that is given."]}, "run_times": {"this_property": ["Choice of a supercell: 2 s on 16 vCPUs (AMD EPYC).", "r²SCAN single point, 16 runs (spin-polarised): from 41 s (15 atoms, 750 k-points) to 18 min (90 atoms, 5×5×5 k-mesh) on 16 vCPUs, summing to 96 min.", "r²SCAN single point, 2 runs (90 atoms, 5×5×5 k-mesh, spin-polarised): 20 to 22 min each on 32 vCPUs (Intel Xeon).", "r²SCAN relaxation in a fixed cell, 15 runs (90 atoms, 18 k-points, spin-polarised): from 3.4 min (5 steps) to 22 min (12 steps) on 16 vCPUs, summing to 1.8 h.", "Together these used 77 vCPU-hours.", "Its runs, timed or not, include those on the perfect crystal, but not any shared ones behind its elements' energies and its competing phases."]}}